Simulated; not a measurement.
{"formula": "Sc4FePd3", "space_group": "P4/mmm", "property": "electric field gradients and quadrupole couplings", "method": {"name": "r²SCAN", "program": "our DFT code", "known_error": "In our tests on 74 crystals, none a known magnet or with a U, 83 quadrupole couplings lay typically 10% from the measured ones, but small ones can be far off, and in four salts with nearly degenerate d orbitals Fe's Mössbauer splittings were mostly 1.6 to 3 times too large."}, "notes": ["The gradients are for atoms at rest. Vzz is the tensor's principal value of largest size. A coupling is the size of eQVzz/h, for the isotope's tabulated quadrupole moment Q (Stone, IAEA, INDC(NDS)-0833, 2021). A site's number counts its element's sites in the structure's order.", "The gradients are those of the magnetic state, whose order, uneven filling of the orbitals or slight distortion can give a site a gradient or an asymmetry that the structure's symmetry forbids. Where it makes a site's atoms differ, the largest is given. An NQR line leaves out the hyperfine field of that order, which would split it.", "The remaining notes are on the crystal's structure and ground state.", "r²SCAN puts the magnetic metals Cr, Fe and Co too low in energy beside many of their compounds, so one that has been made can seem unstable, most of all where that element is among its competing phases.", "r²SCAN can give a metal moments that are too large, or that the real one lacks, and can choose the wrong order."], "caution": "Some of these results are doubtful; see the notes after them.", "values": {"sites": {"Sc1": {"Vzz_1e21_V_per_m2": 0.2, "asymmetry": 0.0, "Vzz_axis": "along c (towards a neighbouring Sc)", "isotope": "45Sc", "quadrupole_coupling_size_MHz": 1.05, "highest_NQR_line_MHz": 0.226}, "Sc2": {"Vzz_1e21_V_per_m2": 0.69, "asymmetry": 0.0, "Vzz_axis": "along c", "isotope": "45Sc", "quadrupole_coupling_size_MHz": 3.67, "highest_NQR_line_MHz": 0.787}, "Fe": {"Vzz_1e21_V_per_m2": 0.76, "asymmetry": 0.0}, "Pd1": {"Vzz_1e21_V_per_m2": -1.33, "asymmetry": 0.0, "isotope": "105Pd", "quadrupole_coupling_size_MHz": 21.2, "highest_NQR_line_MHz": 6.37}, "Pd2": {"Vzz_1e21_V_per_m2": -2.1, "asymmetry": 0.0, "isotope": "105Pd", "quadrupole_coupling_size_MHz": 33.5, "highest_NQR_line_MHz": 10.1}}}, "structure": {"cell": {"a": 3.278, "c": 13.019}, "sites": [["Sc", "2g", 0, 0, 0.1187], ["Sc", "2g", 0, 0, 0.3734], ["Fe", "1c", 0.5, 0.5, 0], ["Pd", "1d", 0.5, 0.5, 0.5], ["Pd", "2h", 0.5, 0.5, 0.252]], "relaxed_in": "r²SCAN", "starting_structure": "a calculated one from the Alexandria database"}, "ground_state": {"method": "r²SCAN", "program": "our DFT code", "energy_above_hull_meV_per_atom": 54, "magnetic_order": "ferromagnetic", "kind_of_order_is_decided_in_this_method": false}, "notes_on_the_results": {"notes": ["At Sc1, a coarser mesh of k-points changes the gradient by 10%.", "The gradient at Pd1 and Pd2 is what is left of large parts that cancel. In our repeats of gradients over 0.3 × 10²¹ V/m² that passed our other checks, our DFT code's and VASP's sizes differed by over a quarter at 3 of 36 sites of Pd and 12 of 55 of Pt.", "At Fe, Pd1 and Pd2, a coarser mesh of k-points may change the gradient by up to a quarter, or by 0.04 × 10²¹ V/m² where it is small.", "The remaining notes are on the crystal's structure and ground state.", "The magnetic order is undecided, since the lowest states are too close to rank with confidence."]}, "run_times": {"this_property": ["Our DFT code, r²SCAN single point with electric field gradients, 2 runs (8 atoms, spin-polarised): 46 s (1,350 k-points) and 60 s (2,888 k-points) on 16 vCPUs (AMD EPYC)."]}}